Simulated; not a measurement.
{"formula": "ScMn2Pt9", "space_group": "P4/mmm", "property": "electric field gradients and quadrupole couplings", "method": {"name": "r²SCAN", "program": "dft", "known_error": "These runs use the DFT code's usual PAW data, as the ground state did."}, "notes": ["The gradients are for atoms at rest. Vzz is the tensor's principal value of largest size. A coupling is the size of eQVzz/h, for the isotope's tabulated quadrupole moment Q (Stone, IAEA, INDC(NDS)-0833, 2021). A site's number counts its element's sites in the structure's order.", "Spin–orbit coupling is left out, which can move the gradients at and beside Pt. In our tests it moved some heavy elements' by next to nothing, and Bi's in Bi₂Se₃ by over half.", "The gradients are those of the magnetic state, whose order, uneven filling of the orbitals or slight distortion can give a site a gradient or an asymmetry that the structure's symmetry forbids. Where it makes a site's atoms differ, the largest is given. An NQR line leaves out the hyperfine field of that order, which would split it.", "The remaining notes are on the crystal's structure and ground state.", "r²SCAN can give a metal moments that are too large, or that the real one lacks, and can choose the wrong order."], "caution": "Some of these results are doubtful; see the notes after them.", "structure": {"cell": {"a": 3.934, "c": 11.802}, "sites": [["Sc", "1a", 0, 0, 0], ["Mn", "2g", 0, 0, 0.3365], ["Pt", "1c", 0.5, 0.5, 0], ["Pt", "2e", 0, 0.5, 0.5], ["Pt", "2h", 0.5, 0.5, 0.3349], ["Pt", "4i", 0, 0.5, 0.1704]], "relaxed_in": "r²SCAN", "starting_structure": "a calculated one from the Alexandria database"}, "values": {"sites": {"Sc": {"Vzz_1e21_V_per_m2": -0.15, "asymmetry": 0.0, "isotope": "45Sc", "quadrupole_coupling_size_MHz": 0.783, "highest_NQR_line_MHz": 0.168}, "Mn": {"Vzz_1e21_V_per_m2": null}, "Pt1": {"Vzz_1e21_V_per_m2": -11.3, "asymmetry": 0.0, "Vzz_axis": "along c"}, "Pt2": {"Vzz_1e21_V_per_m2": -3.76, "asymmetry": 0.04, "Vzz_axis": "at right angles to c"}, "Pt3": {"Vzz_1e21_V_per_m2": -2.56, "asymmetry": 0.0, "Vzz_axis": "along c"}, "Pt4": {"Vzz_1e21_V_per_m2": -5.53, "asymmetry": 0.08, "Vzz_axis": "at right angles to c"}}}, "ground_state": {"method": "r²SCAN", "program": "dft", "energy_above_hull_meV_per_atom": 5, "magnetic_order": "ferromagnetic", "kind_of_order_is_decided_in_this_method": false}, "notes_on_the_results": {"notes": ["In 10²¹ V/m², Vzz comes out as −0.11 (asymmetry 0.00) at Mn. That isn't given as a value, since it changes much with the k-points.", "By Löwdin's projections in the DFT code, Pt1's d orbitals hold 8.98 electrons, and dxy + dx²−y² − (dxz + dyz)/2 − dz² is +0.07, with z along the axis of Vzz; Pt2's d orbitals hold 9.01 electrons, and dxy + dx²−y² − (dxz + dyz)/2 − dz² is +0.08, with z along the axis of Vzz; Pt4's d orbitals hold 9.00 electrons, and dxy + dx²−y² − (dxz + dyz)/2 − dz² is +0.08, with z along the axis of Vzz. These counts move charge from anions to cations, so they compare only between sites with like neighbours, and to about 0.03 electron. A positive imbalance makes Vzz more positive, but uneven p orbitals, which aren't counted, often outweigh it.", "The gradient at Pt1, Pt2, Pt3 and Pt4 is what is left of large parts that cancel.", "At Sc, a coarser mesh of k-points may change the gradient by up to a quarter, or by 0.04 × 10²¹ V/m² where it is small.", "We haven't compared a gradient at Pt1, Pt2, Pt3 and Pt4 with measurement, so the known error doesn't cover it.", "The remaining notes are on the crystal's structure and ground state.", "The magnetic order is undecided, since the lowest states are too close to rank with confidence."]}, "run_times": {"this_property": ["r²SCAN single point with electric field gradients (12 atoms, 1,014 k-points, spin-polarised): 50 s on 16 vCPUs (Intel Xeon).", "r²SCAN single point with electric field gradients on a coarser k-mesh as a check (12 atoms, 486 k-points, spin-polarised): 3.1 min on 4 vCPUs (Intel Xeon).", "r²SCAN single point (12 atoms, 648 k-points, spin-polarised): 52 s on 16 vCPUs (AMD EPYC).", "Together these used 40 vCPU-minutes."]}}